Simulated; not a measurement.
{"formula": "SrPb2OsO6", "space_group": "P2_1/c", "property": "electric field gradients and quadrupole couplings", "method": {"name": "r²SCAN", "program": "dft", "known_error": "These runs use the DFT code's usual PAW data, as the ground state did."}, "notes": ["The gradients are for atoms at rest. Vzz is the tensor's principal value of largest size. A coupling is the size of eQVzz/h, for the isotope's tabulated quadrupole moment Q (Stone, IAEA, INDC(NDS)-0833, 2021). A site's number counts its element's sites in the structure's order.", "Spin–orbit coupling is left out, which can move the gradients at and beside Pb and Os. In our tests it moved some heavy elements' by next to nothing, and Bi's in Bi₂Se₃ by over half.", "We haven't compared a gradient at Pb and Os with measurement, so the known error doesn't cover it.", "The gradients are those of the magnetic state, whose order, uneven filling of the orbitals or slight distortion can give a site a gradient or an asymmetry that the structure's symmetry forbids. Where it makes a site's atoms differ, the largest is given. An NQR line leaves out the hyperfine field of that order, which would split it.", "The gradient at Os depends on how its open d shell is filled, which spin–orbit coupling, left out here, can change. In our tests on four salts of Fe with nearly degenerate d orbitals, the splittings were mostly 1.6 to 3 times too large.", "The remaining notes are on the crystal's structure and ground state.", "Without a U, r²SCAN can turn an insulating oxide or halide with moments into a metal.", "The magnetic orders were compared without spin–orbit coupling, which is strong on Os, and can change which is lowest.", "r²SCAN can give a metal moments that are too large, or that the real one lacks, and can choose the wrong order."], "caution": "Some of these results are doubtful; see the notes after them.", "values": {"sites": {"Sr": {"Vzz_1e21_V_per_m2": -8.06, "asymmetry": 0.42, "isotope": "87Sr", "quadrupole_coupling_size_MHz": 59.4, "highest_NQR_line_MHz": 9.76}, "Pb": {"Vzz_1e21_V_per_m2": 7.86, "asymmetry": 0.99}, "Os": {"Vzz_1e21_V_per_m2": -7.72, "asymmetry": 0.65, "Vzz_axis": "towards a neighbouring O", "isotope": "189Os", "quadrupole_coupling_size_MHz": 161, "highest_NQR_line_MHz": 85.6}, "O1": {"Vzz_1e21_V_per_m2": 3.47, "asymmetry": 0.99, "isotope": "17O", "quadrupole_coupling_size_MHz": 2.15, "highest_NQR_line_MHz": 0.57}, "O2": {"Vzz_1e21_V_per_m2": -2.75, "asymmetry": 0.52, "isotope": "17O", "quadrupole_coupling_size_MHz": 1.7, "highest_NQR_line_MHz": 0.488}, "O3": {"Vzz_1e21_V_per_m2": -4.05, "asymmetry": 0.62, "isotope": "17O", "quadrupole_coupling_size_MHz": 2.51, "highest_NQR_line_MHz": 0.706}}}, "structure": {"cell": {"a": 5.606, "b": 6.364, "c": 10.115, "beta": 123.24}, "sites": [["Sr", "2a", 0, 0, 0], ["Pb", "4e", 0.2188, 0.0514, 0.7234], ["Os", "2d", 0.5, 0, 0.5], ["O", "4e", 0.1861, 0.1583, 0.4831], ["O", "4e", 0.2574, 0.7394, 0.9313], ["O", "4e", 0.3699, 0.0659, 0.2833]], "relaxed_in": "r²SCAN", "starting_structure": "a calculated one from the Alexandria database"}, "ground_state": {"method": "r²SCAN", "program": "dft", "energy_above_hull_meV_per_atom": 29, "magnetic_order": "ferromagnetic"}, "notes_on_the_results": {"notes": ["By Löwdin's projections in the DFT code, Os's d orbitals hold 5.61 electrons, and dxy + dx²−y² − (dxz + dyz)/2 − dz² is +0.09, with z along the axis of Vzz. These counts move charge from anions to cations, so they compare only between sites with like neighbours, and to about 0.03 electron. A positive imbalance makes Vzz more positive, but uneven p orbitals, which aren't counted, often outweigh it.", "At Sr, Pb, O1, O2 and O3, a coarser mesh of k-points may change the gradient by up to a quarter, or by 0.04 × 10²¹ V/m² where it is small.", "Where the asymmetry is near 1, Vzz's sign and axis say little."]}, "run_times": {"this_property": ["r²SCAN single point with electric field gradients (20 atoms, 600 k-points, spin-polarised): 2.4 min on 16 vCPUs (Intel Xeon).", "r²SCAN single point with electric field gradients on a coarser k-mesh as a check (20 atoms, 288 k-points, spin-polarised): 66 s on 16 vCPUs (Intel Xeon).", "r²SCAN single point (20 atoms, 384 k-points, spin-polarised): 2.9 min on 16 vCPUs (Intel Xeon).", "Together these used 1.7 vCPU-hours."]}}